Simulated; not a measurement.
{"formula": "LaVO4", "space_group": "P2_1/c", "property": "point defect", "of": {"defect": "Mo on V's site"}, "method": {"name": "DD-RSH-CAM supercell at one k-point, with the atoms held where r²SCAN left them after a search in PBEsol, and corrected for its size", "program": "VASP 6.6.1, with our DFT code for the band gap and the permittivities, and pydefect 0.10.1 for the correction", "known_error": "Seventeen donors' levels were 0.19 eV from measured ones on average, but the six deeper than 0.1 eV were 0.4 off and the worst 1.7."}, "notes": ["Charges from +1 to −1 were calculated, in a supercell of 72 atoms whose images lie 9.9 Å apart. There, at one mean-value k-point, away from Γ, VASP relaxed ten defect structures with PBEsol, and then, with r²SCAN, the best at each charge that the defect held. A relaxation stops, often at its first step in the second functional, once it is predicted to gain under 4 meV more in the first or 8 meV in the second, and that gain is counted. One that runs out of steps may have up to 50 meV left. The size correction (after Kumagai and Oba) uses a static permittivity of 13.4 to 18.7 by axis.", "The remaining notes are on the crystal's structure and ground state.", "A real form can lie above another if it is made at high pressure or temperature. DFT can also misrank two forms, as r²SCAN puts rutile above anatase, and hcp Co above bcc.", "In our tests on thirteen oxides of pentavalent V, the gap in r²SCAN was from 13% narrower than the measured one to 30% wider, and more often wider."], "caution": "Some of these results are doubtful; see the notes after them.", "structure": {"cell": {"a": 6.724, "b": 7.29, "c": 8.4, "beta": 125.73}, "sites": [["La", "4e", 0.1756, 0.1564, 0.2781], ["V", "4e", 0.3138, 0.6649, 0.1988], ["O", "4e", 0.1116, 0.6562, 0.6141], ["O", "4e", 0.1814, 0.0016, 0.7541], ["O", "4e", 0.3424, 0.6054, 0.0181], ["O", "4e", 0.391, 0.2202, 0.1183]], "relaxed_in": "r²SCAN", "starting_structure": "a measured one from the Crystallography Open Database"}, "values": {"stable_charges": null, "transition_levels": null}, "ground_state": {"method": "r²SCAN", "program": "our DFT code", "energy_above_hull_meV_per_atom": 10, "magnetic_order": "none"}, "notes_on_the_results": {"notes": ["VASP then ran DD-RSH-CAM on three of the defect's structures and on the perfect cell, with the atoms held. Those are the states that were stable in r²SCAN or might become so, with any other spin that lay lowest in PBEsol but that neither of the two could hold, and the hybrid hasn't tested any other charge. The valence-band top is the perfect cell's highest level, moved by r²SCAN's step from its k-point to the true top, and the gap of 6.7 eV is DD-RSH-CAM's by our DFT code. DD-RSH-CAM's share of exact exchange falls from 100% at short range to 24% at long range, which is the inverse of the crystal's electronic permittivity, and is half way between at 0.3 Å. Where a band edge is made of d levels whose shell isn't full, DD-RSH-CAM's gap can be far too wide: by 1 to 3 eV in the monoxides from MnO to NiO (Liu et al., 2020, J. Phys.: Condens. Matter 32, 015502). In our tests it is 0.7 eV too wide in TiO₂, whose shell is empty, and in LiCoO₂, whose cobalt has no moment, it is 6.5 eV where HSE06 gives 4.2.", "Its levels in DD-RSH-CAM aren't settled, since not every run finished soundly.", "Counting from the valence-band top, the study from r²SCAN's energies, in HSE06's gap of 5.2 eV, has (+1/0) at 4.04 eV. That puts (+1/0) 1.11 eV below HSE06's conduction-band bottom.", "These further numbers aren't settled. By DD-RSH-CAM's own states, at +1 and 0, (+1/0) lies 2.00 eV below the conduction-band bottom.", "The remaining notes are on the crystal's structure and ground state.", "The crystal lies 10 meV per atom above another structure of this formula, one from the Materials Project in space group I4_1/amd."]}, "run_times": {"this_property": ["Our DFT code, r²SCAN DFPT permittivity and Born charges with their ground state (24 atoms, 36 k-points, further k-points of its own for the field's response): 12 s on 16 vCPUs (AMD EPYC).", "Our DFT code, RPA@r²SCAN dielectric matrix at one q-point with its ground state (24 atoms, 2 k-points, 1,394 empty bands, 150 eV screening cutoff): 39 s on 16 vCPUs (AMD EPYC).", "Our DFT code, DD-RSH-CAM single point (24 atoms, 20 k-points): 60 s on 16 vCPUs (AMD EPYC).", "Our DFT code, DD-RSH-CAM's screened stand-in single point with band energies (24 atoms, 20 k-points, bands at 3 k-points): 3.0 min on 16 vCPUs (AMD EPYC).", "Our DFT code, r²SCAN single point (24 atoms, 36 k-points): 26 s on 4 vCPUs (Intel Xeon).", "Our DFT code, HSE06 single point with band energies (24 atoms, 20 k-points, bands at 3 k-points): 2.5 min on 16 vCPUs (AMD EPYC).", "Our DFT code, r²SCAN single point with band energies (24 atoms, 60 k-points, bands at 4 k-points): 11 s on 16 vCPUs (AMD EPYC).", "Our DFT code, r²SCAN DFPT Γ-point phonons, permittivity and Born charges with their ground state (24 atoms, 36 k-points, further k-points of its own for the field's response): 1.7 min on 16 vCPUs (AMD EPYC).", "pydefect, finite-size charge corrections, 11 runs: 2 to 4 s each on 4 vCPUs, summing to 33 s.", "Its runs, timed or not, include those on the perfect crystal, and the semilocal search for the defect's structures."]}}